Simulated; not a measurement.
{"material": "amorphous Zn₆₀In₄₀ oxide", "nominal_atomic_percent": {"In": 18.18, "O": 54.55, "Zn": 27.27}, "how_its_cells_were_made": "The learned potential PET-MAD-S 1.6 cooled 6 melts of about 99 atoms (starting temperature 2600 to 3300 K) at 57 to 190 K/ps, with its pressure corrected to DFT's, to 45% of their starting temperature, and then to 300 K in a few ps. VASP, in r²SCAN+rVV10 without spin, then relaxed each glass's atoms and volume at 0 K. Springs kept the hot anions from pairing. So fast a quench leaves more disorder than a real glass has, and the composition may really crystallise or unmix.", "cells": 6, "density": {"method": "The volume that VASP's r²SCAN+rVV10 gave after the learned potential's quench.", "known_error": "It was 4% from the measured density (root mean square) in 45 oxide glasses and dense films.", "g_per_cm3": 6.16}, "thermal_conductivity": {"method": "Calculated by the harmonic theory of Allen and Feldman, in r²SCAN+rVV10 without spin, by our plane-wave PAW DFT code. That relaxed each cell's atoms again at its volume, to 0.003 eV/Å, and found its force constants by perturbation theory, at 500 eV and Γ. They were interpolated to 4×4×4 wavevectors, with the long-ranged forces of the Born charges. A mode's diffusivity sums its couplings to the others by the heat flux, and we gave that sum's delta function a Gaussian's standard deviation of 0.93 to 0.97 meV, which is four spacings of the lower half of the modes. The modes have Bose–Einstein statistics, and the structure is frozen at every temperature. Anharmonicity, the long free paths of sound waves, any electrons' heat and a film's interfaces are left out.", "known_error": "It usually reads low, and it failed its check on films. For about 55 bulk oxide glasses at room temperature, it gave a median 0.8 of the measured value, and 0.65 to 1.1 for eight in ten. About a quarter of those were measured as diffusivities, which we multiplied by our own heat capacities. For 19 oxide and nitride films the median was 0.8 too, but that range was 0.5 to 1.6, and it predicted the changes between one laboratory's films no better than assuming none. In–Zn and In–Ga–Zn oxides read 0.45 to 0.75, and no oxide of Hf or Zr could be checked. Other temperatures are nearly unchecked, and the cold values can be much lower still, as Si₃N₄'s was at 100 K.", "numerical_tests": "In tests on three to fourteen oxide cells each, other k-points, a higher cutoff or HSE06 moved the value at 300 K by under 2%. Twice the atoms moved Al₂O₃'s by 2%, and SiO₂'s by −1 ± 8%. VASP's force constants, with our own sum, agreed within 3% in two cells.", "cautions": ["Some of these results are doubtful; see the notes after them."], "at_300_k_w_per_m_k": 0.766, "its_standard_error_over_the_cells": 0.009, "by_cell_at_300_k_w_per_m_k": {"1": 0.755, "2": 0.746, "3": 0.803, "4": 0.751, "5": 0.784, "6": 0.757}, "thermal_diffusivity_at_300_k_mm2_per_s": 0.293, "by_temperature_w_per_m_k": {"100 K": 0.458, "150 K": 0.585, "200 K": 0.67, "250 K": 0.727, "300 K": 0.766, "400 K": 0.812, "500 K": 0.837, "600 K": 0.851}, "notes_on_the_results": {"cautions": ["In cells 2 and 3, the Bragg reflections are near or over our limit for a glass, so there may be some crystalline order."]}}, "minimum_thermal_conductivity": {"method": "Cahill and Pohl's formula, for comparison, with the speeds of sound from Voigt's averages of VASP's r²SCAN+rVV10 elastic constants. For those a learned potential proposed how the ions follow a strain.", "known_error": "For about 75 oxides and nitrides, the value at 300 K was a median 1.0 times the measured one, and 0.7 to 1.6 for eight in ten. Such cells' Young's moduli average about a fifth under the measured ones, so the speeds are probably a tenth low.", "longitudinal_and_transverse_speeds_km_per_s": [4.94, 2.41], "at_300_k_w_per_m_k": 0.89, "at_high_temperature_w_per_m_k": 0.99}, "thermodynamics": {"method": "Our harmonic sums over the same r²SCAN+rVV10 modes of our DFT code, at constant volume.", "known_error": "They weren't checked against measurements. They leave out anharmonicity, expansion, the glass transition and the configurational entropy.", "heat_capacity_j_per_g_k": {"100 K": 0.201, "150 K": 0.285, "200 K": 0.348, "250 K": 0.392, "300 K": 0.424, "400 K": 0.462, "500 K": 0.483, "600 K": 0.495}, "vibrational_entropy_at_300_k_j_per_k_and_mole_of_atoms": 23.4, "zero_point_energy_mev_per_atom": 58.0}, "vibrations": {"method": "Our sums over the same harmonic r²SCAN+rVV10 modes and Allen–Feldman diffusivities of our DFT code, with the cells pooled. A participation ratio is 1 where all atoms share a mode's energy equally.", "known_error": "They weren't checked against measurements. In four cells of various glasses, VASP's wavenumbers agreed within about 5 cm⁻¹ (root mean square). So small a cell describes the lowest band poorly, and overstates a localised mode's participation ratio.", "columns": ["per cent of the modes", "their mean diffusivity in mm²/s", "per cent of the conductivity at 300 K", "their mean participation ratio at Γ", "per cent of the infrared intensity at Γ, by the Born charges of every cell"], "by_wavenumber_per_cm": {"0 to 50": [2.2, 0.78, 7.1, 0.19, 0.3], "50 to 100": [11.1, 0.425, 19.7, 0.31, 1.2], "100 to 150": [14.1, 0.38, 22.0, 0.34, 1.9], "150 to 200": [9.8, 0.357, 14.0, 0.37, 3.3], "200 to 250": [8.4, 0.25, 8.1, 0.35, 4.2], "250 to 300": [6.6, 0.143, 3.4, 0.29, 9.1], "300 to 350": [6.0, 0.174, 3.6, 0.23, 13.7], "350 to 400": [6.6, 0.217, 4.7, 0.25, 18.5], "400 to 450": [7.0, 0.228, 4.8, 0.26, 20.4], "450 to 500": [7.2, 0.225, 4.5, 0.27, 11.2], "500 to 550": [7.1, 0.209, 3.8, 0.25, 7.6], "550 to 600": [6.5, 0.183, 2.8, 0.21, 4.3], "600 to 650": [5.3, 0.117, 1.3, 0.12, 2.8], "650 to 700": [2.0, 0.043, 0.2, 0.06, 1.2], "700 to 750": [0.3, 0.01, 0.0, 0.02, 0.3]}}, "dielectric_response": {"method": "Perturbation theory in r²SCAN+rVV10 by our DFT code, on a shifted 2×2×2 mesh, with the ions' part from the harmonic modes at Γ. One soft mode can dominate that part in a cell, so these are medians over every cell.", "known_error": "These weren't themselves checked against measurements. In 356 oxide cells both constants were a median 2% above those of a method in VASP, whose static constant erred by about 25% against measured oxides. That one was 1.6 to 1.8 times too high for five of nine films with much La or Zr, and only 0.4 to 0.6 of the four highest measured constants, those of Nb₂O₅, SrTa₂O₆, LaLuO₃ and a bismuth borate.", "electronic_dielectric_constant": 4.5, "static_dielectric_constant": 14.6, "mean_born_charges_e": {"In": 3.18, "O": -2.11, "Zn": 2.12}}, "notes_on_the_results": {"remarks": ["1 of the 6 melts showed Bragg peaks at first, and ended amorphous only when cooled again, faster."]}, "run_times": ["r²SCAN+rVV10 relaxation, perturbation theory with a field and Allen–Feldman sums in our DFT code, 6 runs (99 atoms): 642 to 751 s each on 16 vCPUs (AMD EPYC)."]}